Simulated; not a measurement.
{"molecule": "AlBr3(CO)", "what": "The cross section and rate for the ionisation of tribromo(carbonyl)aluminium by electrons, with its polarisability, in the gas", "formula": "CAlBr3O", "ligands": {"CO": "carbonyl"}, "about": "Each species is calculated as one molecule in vacuum, in its lowest form found. Molecules are chosen to fill series, and some have never been made.", "series": ["The ions of MBr3(CO), in the gas", "The ions of Al(CO)X3, in the gas", "The ions of AlBr3L (L neutral), in the gas"], "method": {"structure": "The lowest form found of the neutral, a singlet, from starts that the learned potential OrbMol-v2 proposed. It was relaxed in ωB97X-D3(BJ), in PySCF.", "cross_section": "The binary-encounter-Bethe (BEB) model of Kim and Rudd (Phys. Rev. A 50, 3954), a formula with no fitted constant, on the binding and kinetic energies of Hartree–Fock orbitals from PySCF 2.15.1. Those are in def2-TZVP. The level with the largest share (94%) of the orbital that ωB97X-D3(BJ)'s ion lacks is moved to ωB97M-V's vertical ionisation energy, as is any that lies above that, and the others keep Hartree–Fock's energies, which are often too deep. The rates depend strongly on those levels, so they're rougher than the peak. It's the total over all the ions that a collision gives, but leaves out excitation followed by autoionisation. Orbitals of like energies are listed together. Atoms beyond Ne have that basis uncontracted, and SBKJC core potentials, after Huo and Kim (Chem. Phys. Lett. 319, 576). Ionisation from those cores is left out.", "on_G₀W₀'s_levels": "The same sum, on ωB97X-D3(BJ)'s orbitals in that basis, with their binding energies from PySCF's G₀W₀ (density-fitted, by analytic continuation), and with no level moved. Each estimates a band of the photoelectron spectrum, without spin–orbit coupling, though beyond about 20 eV a real band often breaks up into satellites. Levels that DFT puts deeper than 40 eV only keep DFT's energies, and are marked so. A level's make-up is Löwdin's, in the free atoms' orbitals.", "dipole_and_polarisability": "ωB97M-V without its VV10 term, in PySCF, with all electrons in x2c-TZVPPall and diffuse functions. The polarisability is the electronic part alone, from the dipole in small static fields."}, "checks_against_measurements": ["On 13 measured peak cross sections of main-group molecules (etchants, CO2 and halides of Si, Ga, Ge and Sn), BEB on Hartree–Fock's levels is off by a mean of 1.54 Å² (20.6%), and it misses the limits that were set beforehand (20% in values, 50% in their differences, and 85% of those with the right sign). Its mean signed error is -9.8%, and its largest is 3.71 Å². Its differences between related molecules are 38% off, and 10 of the 11 that are clearly not zero have the right sign. On those 13, BEB on G₀W₀'s levels is off by 22.7%, and misses the limits too. On 7 more (alcohols, oxides of nitrogen and C2H2), which are too few to judge, the two are off by 12.5% and 20.6%, or 16.1% and 19.5% with a rough value for SiMe4.", "The rates, and the cross sections away from the peak, aren't checked.", "On 240 measured photoelectron bands up to 20 eV, of 50 small closed-shell molecules with no metal (matched in order), G₀W₀ is off by a mean of 0.24 eV (1.6%) and at most 1.0 eV, which passes the limit of 3% that was set beforehand. On 58 measured first bands of closed shells, many with heavy atoms, G₀W₀ is off by a mean of 0.15 eV (1.3%) and at most 0.5 eV, which passes the limit of 3% that was set beforehand. Radicals' aren't checked.", "On 16 measured polarisabilities (of hydrides, halides, three metallocenes and OsO4), ωB97M-V is off by a mean of 0.31 Å³ (3.6%), which passes the limit of 6% that was set beforehand, as do its trends. It had no case like this one, so this counts as unchecked."], "vertical_ionisation_energy_eV": {"ωB97M-V": 10.52, "PBE0-D3(BJ)": 10.05, "r²SCAN-D4": 9.84, "B2GP-PLYP-D3(BJ)": 10.33, "CCSD(T)": 10.59}, "Hartree–Fock_orbitals_[binding_eV,kinetic_eV,electrons]": [[11.1, 18.8, 2, "moved to the ionisation energy"], [11.8, 17.8, 8], [11.9, 18.9, 2], [13.4, 17.0, 4], [15.0, 17.9, 2], [19.5, 54.2, 4], [19.7, 37.9, 2], [24.0, 70.7, 2], [28.1, 12.9, 6], [43.6, 79.2, 2], [311.6, 436.1, 2], [564.5, 794.4, 2]], "BEB_cross_section_Å²": {"12 eV": 0.351, "15 eV": 2.87, "20 eV": 6.94, "30 eV": 12.1, "50 eV": 15.8, "70 eV": 16.3, "100 eV": 15.4, "200 eV": 11.8, "500 eV": 6.7, "1000 eV": 4.01}, "its_peak": {"eV": 66, "Å²": 16.3}, "BEB_rate_coefficient_for_Maxwellian_electrons_m³_per_s": {"kT = 2 eV": {"value": 3.8e-16, "with_the_methods'_highest_and_lowest_ionisation_energies": [3.8e-16, 4.4e-16]}, "kT = 3 eV": {"value": 3.5e-15, "with_the_methods'_highest_and_lowest_ionisation_energies": [3.5e-15, 3.8e-15]}, "kT = 5 eV": {"value": 2.4e-14, "with_the_methods'_highest_and_lowest_ionisation_energies": [2.4e-14, 2.5e-14]}, "kT = 10 eV": {"value": 1.2e-13, "with_the_methods'_highest_and_lowest_ionisation_energies": [1.2e-13, 1.3e-13]}}, "on_G₀W₀'s_levels": {"G₀W₀_levels_[binding_eV,kinetic_eV,electrons,make-up]": [[10.6, 19.0, 2, "100% Br 4p"], [11.2, 18.0, 8, "98% Br 4p"], [11.3, 19.7, 2, "87% Br 4p"], [12.7, 17.1, 4, "84% Br 4p"], [14.1, 19.2, 2, "65% Br 4p"], [17.9, 38.5, 2, "27% C 2p, 24% C 2s"], [18.7, 55.6, 4, "69% O 2p, 28% C 2p"], [21.5, 70.0, 2, "55% O 2p, 20% O 2s"], [24.1, 13.1, 6, "85% Br 4s"], [37.9, 80.5, 2, "57% O 2s"], [285.0, 435.3, 2, "99% C 1s", "DFT's"], [527.9, 793.7, 2, "100% O 1s", "DFT's"]], "BEB_cross_section_Å²": {"12 eV": 0.733, "15 eV": 3.69, "20 eV": 8.1, "30 eV": 13.7, "50 eV": 17.6, "70 eV": 17.9, "100 eV": 16.9, "200 eV": 12.8, "500 eV": 7.23, "1000 eV": 4.32}, "its_peak": {"eV": 64, "Å²": 18.0}, "BEB_rate_coefficient_for_Maxwellian_electrons_m³_per_s": {"kT = 2 eV": 5e-16, "kT = 3 eV": 4.4e-15, "kT = 5 eV": 2.8e-14, "kT = 10 eV": 1.4e-13}, "agreement": "Its first level, at 10.61 eV, is within 1% of ωB97M-V's vertical ionisation energy without its spin–orbit shift. Its peak is 10% above that on Hartree–Fock's levels, and its rate at kT = 3 eV is 25% above theirs."}, "in_ωB97M-V": {"dipole_moment_D": 2.85, "mean_polarisability_Å³": 15.0}, "atoms_in_ωB97X-D3(BJ)_Å": "Al 0.000 0.000 0.000; Br 0.069 -2.234 0.200; Br -0.416 0.877 -2.023; Br 1.136 1.240 1.485; C -1.998 0.295 0.858; O -3.014 0.442 1.297", "run_times": ["ωB97X-D3(BJ) relaxations of a neutral species, with its vibrations, and its single points in four functionals and with spin–orbit coupling, and its ions at that structure, its Hartree–Fock orbitals and its dipole in small fields, in PySCF (6 atoms): 595 s on 8 vCPUs (AMD EPYC).", "ωB97X-D3(BJ) single points of a neutral and its cation, with the neutral's Hartree–Fock orbitals and G0W0 levels, in PySCF (6 atoms): 210 s on 4 vCPUs (Intel Xeon)."]}